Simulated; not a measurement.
{"formula": "Na3In2CrO6", "space_group": "C2/m", "property": "magnetic ground state among collinear orders", "method": {"name": "r²SCAN+U (U = 1 eV on Cr)", "program": "dft", "known_error": "On oxides and halides with a U in our tests, it told rightly whether a magnet has a net moment or is an antiferromagnet in 158 of 184, missed measured ordered moments by 0.3 μB on average, and gave an order to 10 of 11 that really have none. Its competing phases and elements may have used any of our builds. Put on one zero, their energies agreed within 0.13 meV per atom in nine of ten, but about one magnetic run in fifty ended in another state."}, "notes": ["The moments are spins alone, and a site's is that within a sphere whose radius is about 0.4 of its atom's shortest bond.", "In our tests on oxides, the gap in r²SCAN with a U missed measured ones by 0.5 eV on average, and was about as often too wide as too narrow."], "caution": "Some of these results are doubtful; see the notes after them.", "structure": {"cell": {"a": 5.478, "b": 9.486, "c": 5.693, "beta": 108.73}, "sites": [["Na", "2a", 0, 0, 0], ["Na", "4g", 0, 0.3363, 0], ["In", "4h", 0, 0.1668, 0.5], ["Cr", "2d", 0, 0.5, 0.5], ["O", "4i", 0.2554, 0, 0.7062], ["O", "8j", 0.2262, 0.3432, 0.7089]], "relaxed_in": "r²SCAN+U (U = 1 eV on Cr)", "starting_structure": "a calculated one from the Alexandria database"}, "values": {"magnetic_order": "antiferromagnetic", "kind_of_order_is_decided_in_this_method": true, "net_moment_μB_per_formula_unit": 0.0, "site_moments_μB": {"Cr": [2.51, -2.51]}, "list_of_orders": [{"order": "the ground state's order (spins opposed in 2/3 of the Cr–Cr pairs at 5.48 Å, none at 5.69 Å and all at 6.51 Å)", "energy_meV_per_magnetic_atom": -3.5}, {"order": "spins opposed in 2/3 of the Cr–Cr pairs at 5.48 Å, all at 5.69 Å and none at 6.51 Å", "energy_meV_per_magnetic_atom": -3.4}, {"order": "spins opposed in 2/3 of the Cr–Cr pairs at 5.48 Å, all at 5.69 Å and all at 6.51 Å", "energy_meV_per_magnetic_atom": -3.3}, {"order": "spins opposed in 2/3 of the Cr–Cr pairs at 5.48 Å, none at 5.69 Å and none at 6.51 Å", "energy_meV_per_magnetic_atom": -3.3}, {"order": "parallel spins", "energy_meV_per_magnetic_atom": 0}]}, "ground_state": {"method": "r²SCAN+U", "program": "dft", "energy_above_hull_meV_per_atom": 27}, "notes_on_the_results": {"notes": ["By their coarse meshes of k-points, the list's energies can be several meV off.", "Spins are opposed in 2/3 of the Cr–Cr pairs at 5.48 Å and in none at 5.69 Å. The spins form alternating (110) layers, 4.6 Å apart.", "This is the lowest state found from seven collinear starts. The list's distances and energies, per Cr, are from rougher runs with fewer k-points, on the structure relaxed from parallel spins. With the full k-points, and relaxed only where that promised a gain, this state lies 3.5 meV per Cr below parallel spins. Relaxing this order promised next to no gain, so its structure is the one to which the parallel start relaxed. The list leaves out further states, from 0.0 up."]}}